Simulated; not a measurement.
{"formula": "Si6O7Cl10", "space_group": "P2_1/m", "property": "Bader charges", "method": {"name": "r²SCAN+rVV10, with Bader's analysis of the density", "program": "our DFT code", "known_error": "In our tests on over 100 crystals, our DFT code's and VASP's mean charges of an element differed by 0.01 e in the median, and by about 0.3 e at most, in perchlorates, where our DFT code's match a calculation with all the electrons."}, "notes": ["Sites are numbered by element in the order of the structure's list, and are given only where an element's atoms differ by 0.05 e or more.", "A Bader charge is not an oxidation state: in a salt it's usually smaller, and in an alloy it also counts how the atoms share the space.", "Our own script averages the atoms' charges, and gives any maximum of the density on a bond between two like atoms of a non-metal or metalloid to those atoms.", "The remaining notes are on the crystal's structure and ground state.", "In a crystal of molecules, the gap in r²SCAN+rVV10 was typically 35 to 45% narrower than by G₀W₀ in our tests."], "structure": {"cell": {"a": 5.895, "b": 20.518, "c": 8.081, "beta": 99.09}, "sites": [["Si", "2e", 0.1261, 0.25, 0.2293], ["Si", "2e", 0.2759, 0.25, 0.8657], ["Si", "4f", 0.3684, 0.1187, 0.3097], ["Si", "4f", 0.5039, 0.1168, 0.9405], ["O", "2e", 0.1805, 0.25, 0.0413], ["O", "4f", 0.232, 0.186, 0.3271], ["O", "4f", 0.4309, 0.1859, 0.8535], ["O", "4f", 0.4385, 0.1147, 0.1257], ["Cl", "2e", 0.0085, 0.25, 0.6765], ["Cl", "2e", 0.7799, 0.25, 0.2213], ["Cl", "4f", 0.1659, 0.0426, 0.3455], ["Cl", "4f", 0.154, 0.6043, 0.0495], ["Cl", "4f", 0.3364, 0.0442, 0.8031], ["Cl", "4f", 0.3463, 0.6172, 0.5158]], "relaxed_in": "r²SCAN+rVV10", "starting_structure": "a measured one from the Crystallography Open Database"}, "values": {"mean_charges_e": {"Si": 3.25, "O": -1.68, "Cl": -0.77}, "charges_of_unlike_sites_e": {"Si1": 3.3, "Si2": 3.3, "Si3": 3.22, "Si4": 3.22}, "mean_basin_volumes_Å3": {"Si": 3.2, "O": 17.5, "Cl": 33.0}}, "ground_state": {"method": "r²SCAN+rVV10", "program": "our DFT code", "energy_above_hull_meV_per_atom": 17, "magnetic_order": "none"}, "notes_on_the_results": {"notes": ["The basins leave out 2% of the cell, where the density is under 0.001 electrons per bohr³.", "The remaining notes are on the crystal's structure and ground state.", "Its volume ends 6% smaller than in the measured structure from which it began. The calculation leaves out thermal and zero-point expansion."]}, "run_times": {"this_property": ["Our DFT code, r²SCAN+rVV10 single point with Bader charges (46 atoms, 42 k-points): 36 s on 16 vCPUs (AMD EPYC)."]}}